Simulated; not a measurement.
{"formula": "Tl2Sn3I8", "space_group": "C2/m", "property": "Bader charges", "method": {"name": "r²SCAN+rVV10, with Bader's analysis of the density", "program": "our DFT code", "known_error": "In our tests on over 100 crystals, our DFT code's and VASP's mean charges of an element differed by 0.01 e in the median, and by about 0.3 e at most, in perchlorates, where our DFT code's match a calculation with all the electrons."}, "notes": ["A Bader charge is not an oxidation state: in a salt it's usually smaller, and in an alloy it also counts how the atoms share the space.", "Our own script averages the atoms' charges, and gives any maximum of the density on a bond between two like atoms of a non-metal or metalloid to those atoms.", "The values leave out spin–orbit coupling.", "The remaining notes are on the crystal's structure and ground state.", "Without spin–orbit coupling, the gap in r²SCAN+rVV10 of a halide of Tl or Pb is typically about 10% too narrow.", "With spin–orbit coupling a gap in r²SCAN+rVV10 is usually too narrow, so it needn't be nearer the real one than the gap without."], "values": {"mean_charges_e": {"Tl": 0.62, "Sn": 0.98, "I": -0.52}, "mean_basin_volumes_Å3": {"Tl": 34.2, "Sn": 25.3, "I": 50.2}}, "structure": {"cell": {"a": 16.969, "b": 8.901, "c": 7.901, "beta": 107.09}, "sites": [["Tl", "4i", 0.2499, 0, 0.8277], ["Sn", "2a", 0, 0, 0], ["Sn", "4h", 0, 0.2559, 0.5], ["I", "4i", 0.1201, 0, 0.3926], ["I", "4i", 0.3861, 0, 0.5703], ["I", "8j", 0.1098, 0.2537, 0.9019]], "relaxed_in": "r²SCAN+rVV10", "starting_structure": "a calculated one from the Alexandria database"}, "ground_state": {"method": "r²SCAN+rVV10", "program": "our DFT code", "energy_above_hull_meV_per_atom": 42, "magnetic_order": "none"}, "notes_on_the_results": {"notes": ["The basins leave out 4% of the cell, where the density is under 0.001 electrons per bohr³."]}, "run_times": {"this_property": ["Our DFT code, r²SCAN+rVV10 single point with Bader charges (13 atoms, 75 k-points): 18 s on 16 vCPUs (Intel Xeon)."]}}